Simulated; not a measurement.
{"formula": "Ca2Pt4InSb3", "space_group": "P-4m2", "property": "Bader charges", "method": {"name": "r²SCAN, with Bader's analysis of the density", "program": "our DFT code", "known_error": "In our tests on over 100 crystals, our DFT code's and VASP's mean charges of an element differed by 0.01 e in the median, and by about 0.3 e at most, in perchlorates, where our DFT code's match a calculation with all the electrons."}, "notes": ["Sites are numbered by element in the order of the structure's list, and are given only where an element's atoms differ by 0.05 e or more.", "A Bader charge is not an oxidation state: in a salt it's usually smaller, and in an alloy it also counts how the atoms share the space.", "Our own script averages the atoms' charges, and gives any maximum of the density on a bond between two like atoms of a non-metal or metalloid to those atoms.", "Electrons between the atoms, as in an electride, count as an atom's unless the density has a maximum there.", "The values leave out spin–orbit coupling."], "values": {"mean_charges_e": {"Ca": 1.47, "Pt": -1.14, "In": 0.63, "Sb": 0.33}, "charges_of_unlike_sites_e": {"Pt1": -0.93, "Pt2": -0.93, "Pt3": -1.35, "Sb1": 0.29, "Sb2": 0.34}, "mean_basin_volumes_Å3": {"Ca": 14.9, "Pt": 26.2, "In": 19.4, "Sb": 23.0}}, "structure": {"cell": {"a": 4.531, "c": 10.866}, "sites": [["Ca", "2g", 0, 0.5, 0.2356], ["Pt", "1a", 0, 0, 0], ["Pt", "1b", 0.5, 0.5, 0], ["Pt", "2g", 0, 0.5, 0.633], ["In", "1c", 0.5, 0.5, 0.5], ["Sb", "1d", 0, 0, 0.5], ["Sb", "2g", 0, 0.5, 0.8702]], "relaxed_in": "r²SCAN", "starting_structure": "a calculated one from the Alexandria database"}, "ground_state": {"method": "r²SCAN", "program": "our DFT code", "energy_above_hull_meV_per_atom": 85, "magnetic_order": "none"}, "run_times": {"this_property": ["Our DFT code, r²SCAN single point with Bader charges (10 atoms, 384 k-points): 70 s on 4 vCPUs (Intel Xeon)."]}}